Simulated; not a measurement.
{"formula": "Ti3Ni", "space_group": "Pm-3n", "property": "a calculation that gave no result", "of": {"calculation": "magnetocrystalline anisotropy", "settings": {"functional": "r2SCAN", "self-consistent": false}}, "method": {"name": "magnetocrystalline anisotropy, for the crystal as relaxed in r²SCAN", "program": "dft"}, "caution": "The crystal's structure or ground state is in some doubt; see the notes after the results.", "structure": {"cell": {"a": 4.926}, "sites": [["Ti", "6c", 0.25, 0, 0.5], ["Ni", "2a", 0, 0, 0]], "relaxed_in": "r²SCAN", "starting_structure": "a calculated one from the Alexandria database"}, "ground_state": {"method": "r²SCAN", "program": "dft", "energy_above_hull_meV_per_atom": 31, "magnetic_order": "antiferromagnetic", "kind_of_order_is_decided_in_this_method": false}, "notes_on_the_results": {"notes": ["The anisotropy is not settled, since the spins' response to spin–orbit coupling could not be solved.", "The remaining notes are on the crystal's structure and ground state.", "The magnetic order is undecided, since the lowest states are too close to rank with confidence. DFT often gives a metal weak moments that the real one lacks, so this one's may not be real.", "In its magnetic order, a distortion strains the crystal by up to 1.1%, which is averaged out in the structure that is given."]}, "run_times": {"this_calculation": ["r²SCAN single point with force-theorem magnetic anisotropy, stopped by an error (16 atoms, 216 k-points, spin-polarised): 49 s on 16 vCPUs (AMD EPYC)."]}}